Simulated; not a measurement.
{"formula": "Cs3Yb(SO4)3", "space_group": "Cc", "property": "surface energy and band edges", "of": {"face": "(1 0 0)", "terminations": ["2 O (out of 3 O), with Cs (out of CsO2) at 0.19 Å, S at 0.81 Å, O at 1.58 Å, O at 1.82 Å, Cs (out of CsO) at 2.03 Å and 2 O at 2.96 Å beneath it as cut", "Cs, with O (out of CsO) at 0.77 Å, S at 2.23 Å, O at 2.43 Å, 2 O (out of CsO2) at 2.67 Å, O (out of 3 O) at 2.87 Å and SO at 3.84 Å beneath it as cut"]}, "method": {"name": "r²SCAN on a slab", "program": "dft"}, "notes": ["The cut isn't flat, but goes round some atoms.", "The slab's two sides differ, so its energy and stress are their means, and any pair of numbers is in the order of the terminations.", "The slab is bare and stoichiometric. A learned potential (PET-OMat) chose its cut and starting positions, from which r²SCAN relaxed it, with its middle held.", "The values leave out spin–orbit coupling.", "The remaining notes are on the crystal's structure and ground state.", "r²SCAN binds trivalent Yb too weakly, by about 0.6 eV for each Yb atom beyond its usual error, and divalent YbCl₂ by 0.4, in our tests against measurement. It also puts Yb's filled 4f levels too high, which narrows the gap of a compound of divalent Yb or closes it.", "Beside the open 4f shell of trivalent Ce, Eu or Yb, the gap in r²SCAN usually opens at the 4f levels, and was 4 to 8 times too narrow in our tests on five oxides.", "With spin–orbit coupling a gap in r²SCAN is usually too narrow, so it needn't be nearer the real one than the gap without.", "r²SCAN can choose the wrong magnetic order, or give one to a crystal that really has none."], "caution": "Some of these results are doubtful; see the notes after them.", "structure": {"cell": {"a": 11.281, "b": 16.191, "c": 9.538, "beta": 124.26}, "sites": [["Cs", "4a", 0, 0.0674, 0], ["Cs", "4a", 0.0869, 0.2364, 0.3932], ["Cs", "4a", 0.2842, 0.3047, 0.0227], ["Yb", "4a", 0.4546, 0.0006, 0.1895], ["S", "4a", 0.2173, 0.4416, 0.6044], ["S", "4a", 0.2396, 0.1023, 0.7931], ["S", "4a", 0.41, 0.1597, 0.4043], ["O", "4a", 0.083, 0.1088, 0.6927], ["O", "4a", 0.109, 0.4269, 0.4184], ["O", "4a", 0.1352, 0.4559, 0.6828], ["O", "4a", 0.2611, 0.1705, 0.2613], ["O", "4a", 0.2799, 0.0355, 0.718], ["O", "4a", 0.2921, 0.0756, 0.9696], ["O", "4a", 0.3037, 0.4857, 0.1285], ["O", "4a", 0.3049, 0.3672, 0.6784], ["O", "4a", 0.3076, 0.1801, 0.7985], ["O", "4a", 0.4143, 0.1133, 0.5432], ["O", "4a", 0.4844, 0.2386, 0.4705], ["O", "4a", 0.4895, 0.1089, 0.3509]], "relaxed_in": "r²SCAN", "starting_structure": "a calculated one from the Materials Project", "slab": {"atoms": 190, "thickness_A": 23.3, "surface_cell": {"a": 9.54, "b": 16.19, "gamma": 90.0}}}, "values": {"mean_surface_energy_J_per_m2": null, "ionisation_energy_eV": null, "electron_affinity_eV": null}, "ground_state": {"method": "r²SCAN", "program": "dft", "energy_above_hull_meV_per_atom": 0, "magnetic_order": "antiferromagnetic", "kind_of_order_is_decided_in_this_method": false}, "notes_on_the_results": {"notes": ["More than 3.5 Å below the face, neighbouring atoms move 0.6 Å against each other as the slab relaxes, so it may no longer be a piece of this crystal. So its figures are unreliable, and none is given as a value.", "The cut breaks 22.0 Cs–O (3.06 to 3.70 Å) bonds per nm², besides 1.3 Cs–O (3.75 Å) contacts, for the two new faces together.", "The remaining notes are on the crystal's structure and ground state.", "The crystal's relaxation began in space group R3c with 38 atoms in the primitive cell, and didn't keep that symmetry.", "The magnetic order is undecided, since the lowest states are too close to rank with confidence.", "The gap depends on the order: in r²SCAN and on the same k-points, another state, with a net moment of 1.0 μB per formula unit, has a gap that is 0.06 eV narrower.", "The ground state's band edges weren't searched for again with spin–orbit coupling, so its gap with that may be too wide."], "on_the_method": {"known_error": "None applies, since it gives no value."}}, "run_times": {"this_property": ["The learned potential PET-OMat, first guess at the structure, which DFT may not use (38 atoms): 12 s on 4 vCPUs (Intel Xeon).", "The learned potential PET-OMat, screening and relaxations of candidate slabs, 5 runs: from 12 s (at most 96 atoms) to 12 min (at most 200 atoms, 7 faces) on 16 vCPUs (Intel Xeon), summing to 31 min.", "r²SCAN relaxation in a fixed cell, 9 runs (spin-polarised, cell with vacuum): from 3.6 min (76 atoms, 9 k-points, 7 steps) to 17 min (114 atoms, 9 k-points, 10 steps) on 16 vCPUs, summing to 89 min.", "r²SCAN relaxation in a fixed cell (190 atoms, 6 k-points, spin-polarised, cell with vacuum, 10 steps): 19 min on 32 vCPUs (AMD EPYC).", "r²SCAN single point, 18 runs (spin-polarised): from 71 s (76 atoms, 4 k-points, cell with vacuum) to 14 min (190 atoms, 6 k-points, cell with vacuum) on 16 vCPUs (AMD EPYC), summing to 79 min.", "r²SCAN single point with band energies, 7 runs (spin-polarised): from 40 s (38 atoms, 16 k-points, bands at 1 k-point) to 25 min (190 atoms, 6 k-points, bands at 14 k-points, cell with vacuum) on 16 vCPUs (AMD EPYC), summing to 58 min.", "HSE06 single point with band energies (38 atoms, 2×2×2 k-mesh, bands at 2 k-points, spin-polarised): 33 min on 32 vCPUs (AMD EPYC).", "HSE06 single point, with its SCF unconverged, 3 runs (76 atoms, 4 k-points, spin-polarised, cell with vacuum): 15 to 29 min each on 32 vCPUs (AMD EPYC), summing to 59 min.", "HSE06 single point (76 atoms, 4 k-points, spin-polarised, cell with vacuum): 12 h on 32 vCPUs (AMD EPYC).", "Together these used 505 vCPU-hours.", "These runs were for 5 cuts of its faces together."]}}